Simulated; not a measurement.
{"formula": "NiPS3", "space_group": "C2/m", "property": "relaxed structure and ground state", "method": {"name": "PBEsol", "program": "VASP 6.6.1", "in_general": "The crystal is relaxed with density functional theory in VASP, a plane-wave PAW code, using PBEsol, a GGA functional, with spin. DFT starts from a learned potential's guess (PET-MAD or PET-OMat) where that lies near the starting structure, and from the starting structure too where the guess goes far. A few collinear magnetic orders are tried wherever a moment survives, and the relaxation keeps the starting symmetry unless such an order lowers it. All this is at 0 K, for perfectly ordered crystals, without zero-point energy, spin–orbit coupling, a Hubbard U or long-range dispersion forces. VASP gives the energies, forces and stresses, and our own optimiser moves the atoms and the cell, with the stress corrected for the finite cutoff."}, "values": {"volume_Å3_per_atom": 18.17, "density_g_per_cm3": 3.4, "formation_energy_eV_per_atom": -0.285, "band_gap_eV": 0.41, "least_direct_gap_eV": 0.58, "magnetic_order": "antiferromagnetic", "net_spin_moment_μB_per_formula_unit": 0.0, "largest_atomic_spin_moment_μB": 1.01}, "structure": {"cell": {"a": 5.73, "b": 9.926, "c": 6.657, "beta": 106.3}, "sites": [["Ni", "4g", 0, 0.1665, 0], ["P", "4i", 0.4437, 0, 0.8299], ["S", "4i", 0.226, 0, 0.2326], ["S", "8j", 0.2513, 0.3247, 0.2314]], "relaxed_in": "PBEsol", "starting_structure": "a calculated one from the Materials Project", "before_relaxation": {"space_group": "C2/m", "cell": {"a": 5.82, "b": 10.084, "c": 6.896, "beta": 106.22}, "sites": [["Ni", "4g", 0, 0.1669, 0], ["P", "4i", 0.4448, 0, 0.8351], ["S", "4i", 0.2305, 0, 0.2293], ["S", "8j", 0.2492, 0.3271, 0.2292]]}}, "notes_on_the_results": {"notes": ["Relaxed NiPS₃: space group C2/m, 10 atoms in the primitive cell, 18.17 Å³ per atom, 3.40 g/cm³", "Neighbours: Ni has 6 S at 2.38 Å [NiS₆ octahedron, angles 85 to 98°]. P has 3 S at 2.05 Å and 1 P at 2.17 Å. S1 has 1 P at 2.05 Å and 2 Ni at 2.38 Å. S2 has 1 P at 2.05 Å and 2 Ni at 2.38 Å. The shortest Ni–Ni distance is 3.31 Å.", "The strongest bonds, judged by their lengths, form layers, and the shortest contact between those is P–S at 3.82 Å.", "Formation energy: −0.285 eV per atom, from ferromagnetic fcc Ni (space group Fm-3m), black P (space group Cmce; measured enthalpies usually start from red P or else from white P, which lies higher) and orthorhombic S₈ (space group Fddd).", "Magnetism: antiferromagnetic, with no net moment. Spins are opposed in 1/3 of the Ni–Ni pairs at 3.31 Å. The spins form (010) layers 1.7 to 3.3 Å apart, two up and two down. The moments within atomic spheres, whose radii are about 0.4 of each atom's shortest bond and so grow with it, are Ni ±1.01, S2 ±0.08 μB.", "This is the lowest state found from 15 collinear starts. On the structure to which parallel spins first relaxed, rougher runs with fewer k-points give the states these energies in meV per Ni, by the share of Ni–Ni pairs that are opposed: this order (1/3 at 3.31 Å, all at 6.62 Å and none at 6.65 Å), −153; 1/3 at 3.31 Å, all at 6.62 Å and 1/4 at 6.65 Å, −151; 1/3 at 3.31 Å, all at 6.62 Å and 3/4 at 6.65 Å, −150; 1/3 at 3.31 Å, all at 6.62 Å and all at 6.65 Å, −150; all at 3.31 Å, all at 6.62 Å and half at 6.65 Å, −138; parallel, 0. With each relaxed and with the full k-points, this state lies 133 meV per Ni below the state without moments. The list leaves out further states, from −28 up. In the list, the state at 0 is a metal.", "Band gap (PBEsol): 0.41 eV, indirect. The least direct gap is 0.58 eV. That is in the zone of the magnetic cell, which is twice as large as the crystal's primitive cell and folds its bands."]}, "run_times": {"this_calculation": ["VASP, PBEsol single point, 13 runs (10 atoms, light settings): from 32 s (30 k-points, spin-polarised) to 5.1 min (180 k-points, spin-polarised) on 16 vCPUs, summing to 30 min.", "VASP, PBEsol single point, 10 runs (20 atoms, spin-polarised, light settings): from 98 s (80 k-points) to 13 min (90 k-points) on 32 vCPUs, summing to 43 min.", "The learned potential PET-OMat, finite-difference Hessian to precondition DFT's relaxation, 9 runs: from 9 s (10 atoms) to 13 s (20 atoms) on 4 vCPUs (AMD EPYC), summing to 96 s.", "VASP, PBEsol relaxation, 6 runs (10 atoms): from 4.1 min (108 k-points, 5 steps) to 61 min (100 k-points, spin-polarised, 12 steps) on 16 vCPUs, summing to 2.1 h.", "VASP, PBEsol relaxation, 2 runs (20 atoms, spin-polarised): 6.1 min (32 k-points, 4 steps) and 9.8 min (60 k-points, 3 steps) on 32 vCPUs.", "VASP, PBEsol relaxation, unconverged (10 atoms, 240 k-points, spin-polarised, 26 steps): 64 min on 16 vCPUs (Intel Xeon).", "VASP, PBEsol single point with band energies (20 atoms, 60 k-points, bands at 165 k-points, spin-polarised): 16 min on 32 vCPUs (AMD EPYC).", "Together these used 99 vCPU-hours."]}}